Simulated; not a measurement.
{"formula": "Ba2Ir2In3Sn", "space_group": "Cm", "property": "Mössbauer parameters", "of": {"nucleus": "193Ir"}, "method": {"name": "r²SCAN", "program": "dft", "known_error": "These runs use's own PAW data, which differ from the ground state's."}, "notes": ["Spin–orbit coupling is left out, which can move the gradients at and beside Ir, In and Sn. In our tests it moved some heavy elements' by next to nothing, and Bi's in Bi₂Se₃ by over half."], "structure": {"cell": {"a": 11.833, "b": 4.481, "c": 7.99, "beta": 90.23}, "sites": [["Ba", "2a", 0, 0, 0], ["Ba", "2a", 0.1024, 0, 0.5026], ["Ir", "2a", 0.2679, 0, 0.9926], ["Ir", "2a", 0.8306, 0, 0.5046], ["In", "2a", 0.3802, 0, 0.3034], ["In", "2a", 0.3853, 0, 0.6907], ["In", "2a", 0.7196, 0, 0.1957], ["Sn", "2a", 0.7203, 0, 0.8073]], "relaxed_in": "r²SCAN", "starting_structure": "a calculated one from the Open Quantum Materials Database"}, "values": {"sites": {"Ir1": {"isomer_shift_mm_per_s": 0.16, "quadrupole_splitting_mm_per_s": 3.45, "Vzz_1e21_V_per_m2": 22.1, "asymmetry": 0.25, "Vzz_axis": "at 81° to its shortest bond (to Sn)"}, "Ir2": {"isomer_shift_mm_per_s": 0.2, "quadrupole_splitting_mm_per_s": 2.78, "Vzz_1e21_V_per_m2": 18.0, "asymmetry": 0.1, "Vzz_axis": "along a"}}, "mean_isomer_shift_mm_per_s": 0.18}, "ground_state": {"method": "r²SCAN", "program": "dft", "energy_above_hull_meV_per_atom": 3, "magnetic_order": "none"}, "notes_on_the_results": {"notes": ["The parameters are for atoms at rest. Velocities are for the γ ray of 73 keV. The splitting has the sign of eQVzz, for the ground level's tabulated quadrupole moment Q of +751 mb (Stone, IAEA, INDC(NDS)-0833, 2021). A site's number counts its element's sites in the structure's order.", "By Löwdin's projections in the DFT code, Ir1's d orbitals hold 8.24 electrons, and dxy + dx²−y² − (dxz + dyz)/2 − dz² is −0.12, with z along the axis of Vzz; Ir2's d orbitals hold 8.26 electrons, and dxy + dx²−y² − (dxz + dyz)/2 − dz² is −0.11, with z along the axis of Vzz. These counts move charge from anions to cations, so they compare only between sites with like neighbours, and to about 0.03 electron. A positive imbalance makes Vzz more positive, but uneven p orbitals, which aren't counted, often outweigh it.", "The isomer shift is against Ir metal, from the density at the nucleus by a straight line that is fitted to the measured shifts of 7 sites. So few sites make the known error itself unsure, and five of them are complex ions, which we calculated in salts of our own choice."]}, "run_times": {"this_property": ["r²SCAN single point with electric field gradients (8 atoms, 1,944 k-points): 50 s on 16 vCPUs (Intel Xeon).", "r²SCAN single point with electric field gradients on a coarser k-mesh as a check (8 atoms, 864 k-points): 84 s on 4 vCPUs (Intel Xeon).", "r²SCAN single point (8 atoms, 480 k-points): 26 s on 16 vCPUs (AMD EPYC).", "Together these used 26 vCPU-minutes."]}}